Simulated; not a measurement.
{"formula": "Li2(OH)Cl", "space_group": "P4mm", "property": "spin–orbit splittings at the band edges", "method": {"name": "r²SCAN with spin–orbit coupling", "program": "dft", "known_error": "In our tests on 11 semiconductors with no atom heavier than tellurium, r²SCAN's split-off energies were typically 5% under the measured ones (in Carrier and Wei, arXiv:cond-mat/0403409), while its gaps are usually too narrow, and its spin splittings have had only one test against measurement (Sakano et al., arXiv:1205.3005)."}, "notes": ["The bands, and so the gap, were made self-consistent with spin–orbit coupling, with no atom moved.", "The remaining notes are on the crystal's structure and ground state.", "The gap in r²SCAN+rVV10 is typically 20 to 30% too narrow, by our tests."], "values": {"r²SCAN_gap_without_the_coupling_eV": 6.1, "r²SCAN_gap_with_the_coupling_eV": 6.1, "valence_top_at": "M", "conduction_bottom_at": "Γ", "valence_spin_splitting_meV": 0, "valence_spin_splitting_coefficient_α_eV_Å": "under 0.05", "conduction_spin_splitting_meV": 0, "conduction_spin_splitting_coefficient_α_eV_Å": "under 0.05"}, "structure": {"cell": {"a": 3.883, "c": 3.724}, "sites": [["Li", "2c", 0.5, 0, 0], ["O", "1a", 0, 0, 0.0906], ["H", "1a", 0, 0, 0.3499], ["Cl", "1b", 0.5, 0.5, 0.5858]], "relaxed_in": "r²SCAN+rVV10", "starting_structure": "a calculated one from the Alexandria database"}, "ground_state": {"method": "r²SCAN+rVV10", "program": "dft", "energy_above_hull_meV_per_atom": 6, "magnetic_order": "none"}, "notes_on_the_results": {"notes": ["Without the coupling, neither edge is a threefold level that lies clear of the other bands, so no split-off energy is given.", "Spins at the valence edge: the band's two branches lie within 1 meV of each other. Near M they have no splitting that is linear in k, or one with a coefficient under 0.05 eV Å.", "Spins at the conduction edge: the band's two branches lie within 1 meV of each other. Near Γ they have no splitting that is linear in k, or one with a coefficient under 0.05 eV Å."]}, "run_times": {"this_property": ["r²SCAN single point, 2 runs (5 atoms): 5 s (150 k-points) and 8 s (640 k-points) on 4 vCPUs (Intel Xeon).", "r²SCAN single point with band energies, 2 runs (5 atoms, 150 k-points): 5 s (bands at 20 k-points) and 6 s (bands at 113 k-points) on 4 vCPUs (Intel Xeon).", "r²SCAN+SOC single point with band energies (5 atoms, 150 k-points, with a search for the band edges over many further k-points): 15 s on 4 vCPUs (Intel Xeon).", "Together these used 2.6 vCPU-minutes."]}}